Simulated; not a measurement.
{"formula": "BiFeO3", "space_group": "R3c", "property": "the elastic constants, and the bulk, shear and Young's moduli", "method": {"name": "small strains, starting from the crystal as relaxed in PBEsol", "program": "our DFT code", "run_in": "PBEsol", "as_run": ["Our DFT code strained the relaxed crystal, in PBEsol."], "by_quantity": ["bulk modulus: PBEsol, Hill's mean"], "in_general": "The cell is strained slightly along each independent direction, its atoms are relaxed, and the elastic constants are read from the stresses, in the ground state's own method and magnetic order. The moduli are Hill's means for a dense polycrystal at 0 K. They say how a perfect crystal gives at first, and nothing of when it yields or breaks. Our DFT code, VASP or ABINIT gives the forces and stresses, and our own scripts fit the constants to them. Outside our DFT code they also relax the atoms, and they correct VASP's stress for its cutoff."}, "notes": ["Our DFT code strained the relaxed crystal, in PBEsol."], "caution": "Some of these results are doubtful; see the notes after them.", "structure": {"cell": {"a": 5.544, "c": 13.649}, "sites": [["Bi", "6a", 0, 0, 0], ["Fe", "6a", 0, 0, 0.2267], ["O", "18b", 0.1031, 0.3505, 0.2899]], "relaxed_in": "PBEsol", "starting_structure": "a measured one from the Crystallography Open Database"}, "values": {"bulk_modulus_in_GPa": 115, "shear_modulus_in_GPa": 37, "Young's_modulus_in_GPa": 99}, "notes_on_the_results": {"notes": ["Elastic constants in GPa (atoms relaxed under strains of about 1%, x along a and y in the plane of a and b): C₁₁ = 222, C₁₂ = 135, C₁₃ = 59.5, C₃₃ = 142, C₄₄ = 35.7, C₁₄ = 24.0.", "A polycrystal, by Hill's mean: bulk modulus 115 GPa, shear modulus 36.5 GPa, Young's modulus 99.1 GPa, Poisson's ratio 0.36. The crystal is so anisotropic that the mean is only a rough guide, since Reuss's and Voigt's bounds put the shear modulus between 28.0 and 45.1 GPa."]}, "run_times": {"this_calculation": ["Our DFT code, PBEsol relaxation in a fixed cell for the elastic constants, 5 runs (10 atoms, 432 k-points, spin-polarised): from 11 s (1 step) to 83 s (5 steps) on 16 vCPUs, summing to 4.7 min."]}}